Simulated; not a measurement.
{"formula": "Li3PmY2S6", "space_group": "C2/m", "property": "orbital make-up of the electronic states", "method": {"name": "r²SCAN, with Löwdin's projections of the states", "program": "our DFT code", "known_error": "In our tests on 61 crystals, our DFT code and VASP agreed within 0.05 eV on a centre and 1 point on a share nine times in ten, but another choice of orbitals often changes a share by 10 to 60% of itself, and typically moves a centre by 0.1 eV, or by 0.3 for an early metal's d and 0.7 for a metal's p."}, "notes": ["Our DFT code projects the states on free atoms' orbitals, made orthogonal by Löwdin's method, and our own script averages over energy, so counts and shares are approximate.", "A shell's centre is the mean energy of the middle 80% of its filled states, over all its element's atoms, and its marks are the means around their 10% and 90% points. Its count includes its share of the bonds, so a formally empty shell has one too.", "Energies are from the valence-band top, and states are counted down to −17 eV. A shell may have gaps between its marks, so its centre is a mean and needn't be a level. Weight in a distant band can pull a mark far out, and the centre too.", "The shares of the highest filled and the lowest empty state are means over any states that are degenerate with them. Those within 0.3 eV can differ, since a flatter band nearby can outweigh that state.", "The rest of the states lies in shells that aren't named, such as most elements' outer s, or in no orbital, as between the atoms. Most metals' empty p shells aren't projected on, so their neighbours' counts and shares take in part of that weight.", "The d shells of Pm and Y are wide enough to take in part of the neighbours' states, so their weight in the filled states can be too high.", "The remaining notes are on the crystal's structure and ground state.", "Pm is calculated as trivalent, with its 4f electrons held in the core, so their moment and levels are left out. Its PAW file is pslibrary's, regenerated with an added f projector that was set by agreement with VASP.", "The gap in r²SCAN is usually too narrow, but the 4f levels that are left out, above all Pr's and Tb's, can really lie inside a wide gap, and make the real one narrower still."], "structure": {"cell": {"a": 6.84, "b": 11.852, "c": 6.593, "beta": 110.16}, "sites": [["Li", "2a", 0, 0, 0], ["Li", "4g", 0, 0.3293, 0], ["Pm", "2d", 0, 0.5, 0.5], ["Y", "4h", 0, 0.1664, 0.5], ["S", "4i", 0.2431, 0, 0.752], ["S", "8j", 0.2464, 0.1703, 0.2492]], "relaxed_in": "r²SCAN", "starting_structure": "a calculated one from the Alexandria database"}, "values": {"filled_shells": {"Pm 5d": {"electrons_per_atom": 1.8, "centre_eV": null, "lower_mark_eV": null, "upper_mark_eV": -1.2}, "Y 4d": {"electrons_per_atom": 1.8, "centre_eV": null, "lower_mark_eV": null, "upper_mark_eV": -1.1}, "S 3p": {"electrons_per_atom": 4.9, "centre_eV": -1.72, "lower_mark_eV": -3.0, "upper_mark_eV": -0.6}}, "shares_within_0.3_eV_of_the_valence_band_top_percent": {"S 3p": 96, "Y 4d": 1, "Pm 5d": 1, "the rest": 2}, "shares_within_0.3_eV_of_the_conduction_band_bottom_percent": {"Y 4d": 50, "Pm 5d": 31, "S 3p": 10, "the rest": 9}, "shares_of_the_highest_filled_state_percent": {"S 3p": 97, "the rest": 3}, "shares_of_the_lowest_empty_state_percent": {"Y 4d": 51, "Pm 5d": 31, "S 3p": 8, "the rest": 9}}, "ground_state": {"method": "r²SCAN", "program": "our DFT code", "energy_above_hull_meV_per_atom": 3, "magnetic_order_without_4f_moments": "none"}, "notes_on_the_results": {"notes": ["Part of Pm 5d lies far down, among the s bands, which pull its lower mark down to −11.1 eV, and can pull its centre too, which comes out at −3.05 eV, so neither is given as a value.", "Part of Y 4d lies far down, among the s bands, which pull its lower mark down to −11.4 eV, and can pull its centre too, which comes out at −3.06 eV, so neither is given as a value."]}, "run_times": {"this_property": ["Our DFT code, r²SCAN single point with density of states (12 atoms, 100 k-points, 900-point k-mesh for the density of states): 19 s on 16 vCPUs (Intel Xeon)."]}}